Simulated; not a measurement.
{"formula": "SrCuThSe4", "space_group": "P2_1/m", "property": "electric field gradients and quadrupole couplings", "method": {"name": "r²SCAN+rVV10", "program": "dft", "known_error": "In our tests on 74 crystals, 83 quadrupole couplings of various elements lay typically 10% from the measured ones, and within 25% four times in five, though small ones can be far off."}, "notes": ["The gradients are for atoms at rest. Vzz is the tensor's principal value of largest size. A coupling is the size of eQVzz/h, for the isotope's tabulated quadrupole moment Q (Stone, IAEA, INDC(NDS)-0833, 2021). A site's number counts its element's sites in the structure's order.", "Spin–orbit coupling is left out, which can move the gradients at and beside Th. In our tests it moved some heavy elements' by next to nothing, and Bi's in Bi₂Se₃ by over half.", "We haven't compared a gradient at Th with measurement, so the known error doesn't cover it."], "caution": "Some of these results are doubtful; see the notes after them.", "structure": {"cell": {"a": 7.067, "b": 5.97, "c": 8.602, "beta": 107.46}, "sites": [["Sr", "2e", 0.2383, 0.25, 0.4377], ["Cu", "2e", 0.752, 0.25, 0.8158], ["Th", "2e", 0.233, 0.25, 0.9354], ["Se", "2e", 0.9224, 0.25, 0.099], ["Se", "2e", 0.9304, 0.25, 0.6233], ["Se", "4f", 0.4843, 0.5108, 0.7654]], "relaxed_in": "r²SCAN+rVV10", "starting_structure": "a calculated one from the Alexandria database"}, "values": {"sites": {"Sr": {"Vzz_1e21_V_per_m2": 2.01, "asymmetry": 0.25, "isotope": "87Sr", "quadrupole_coupling_size_MHz": 14.8, "highest_NQR_line_MHz": 2.45}, "Cu": {"Vzz_1e21_V_per_m2": -3.86, "asymmetry": 0.95, "Vzz_axis": "at 14° to its shortest bond (to Se)", "isotope": "63Cu", "quadrupole_coupling_size_MHz": 20.5, "highest_NQR_line_MHz": 11.7}, "Th": {"Vzz_1e21_V_per_m2": 17.0, "asymmetry": 0.43, "isotope": "229Th", "quadrupole_coupling_size_MHz": 1279, "highest_NQR_line_MHz": 371}, "Se1": {"Vzz_1e21_V_per_m2": -6.88, "asymmetry": 0.52}, "Se2": {"Vzz_1e21_V_per_m2": 10.5, "asymmetry": 0.05}, "Se3": {"Vzz_1e21_V_per_m2": 23.1, "asymmetry": 0.25}}}, "ground_state": {"method": "r²SCAN+rVV10", "program": "dft", "energy_above_hull_meV_per_atom": 13, "magnetic_order": "none"}, "notes_on_the_results": {"notes": ["By Löwdin's projections, Cu's d orbitals hold 9.73 electrons, and dxy + dx²−y² − (dxz + dyz)/2 − dz² is −0.04, with z along the axis of Vzz. These counts move charge from anions to cations, so they compare only between sites with like neighbours, and to about 0.03 electron. A positive imbalance makes Vzz more positive, but uneven p orbitals, which aren't counted, often outweigh it.", "At Sr, Th, Se1, Se2 and Se3, a coarser mesh of k-points may change the gradient by up to a quarter, or by 0.04 × 10²¹ V/m² where it is small.", "Where the asymmetry is near 1, Vzz's sign and axis say little."]}, "run_times": {"this_property": ["r²SCAN+rVV10 single point with electric field gradients, 2 runs (14 atoms): 34 s (252 k-points) and 45 s (528 k-points) on 16 vCPUs (Intel Xeon).", "r²SCAN+rVV10 single point (14 atoms, 252 k-points): 65 s on 16 vCPUs (Intel Xeon).", "Together these used 38 vCPU-minutes."]}}